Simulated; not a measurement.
{"formula": "CsIn2PuBr6", "space_group": "P1", "property": "effective masses", "method": {"name": "r²SCAN+rVV10 without spin–orbit coupling or phonons, as the bare bands' conductivity masses, averaged over each edge's carriers at 300 K", "program": "The DFT code and BoltzTraP2 26.3.1"}, "notes": ["A carrier's mass is the harmonic mean over directions.", "The distance to the next band is the least at one k-point, among the states within 0.1 eV of the edge.", "A density-of-states mass is that of one band with both spins which would hold as many carriers.", "The moments are held in their order, which a real crystal may have lost at 300 K. Another order, even of nearly the same energy, can halve or double a heavy mass.", "Values are capped at 50 mₑ. A heavier mass is only rough, and the interpolation's noise can make it far too light.", "In reality an actinide's 5f bands are much changed by spin–orbit coupling and by correlation, which are left out, so the figures for any edge that is made of them are only a rough guide.", "Coordinates of k are in the reciprocal axes of the conventional cell.", "The remaining notes are on the crystal's structure and ground state.", "A partly filled 5f shell has several states in r²SCAN, and a calculation can end in one that is up to 0.1 eV per atom above the lowest, with another gap and another ranking of the magnetic orders. An order of the 5f electrons can distort a crystal far more here than it really does: in our tests it strained a cubic one by 3.5%.", "r²SCAN puts the filled 5f levels of plutonium too high and the empty ones too low, so the real gap may be much wider than r²SCAN's, as it was by 1.5 to 2 eV in our tests of three dioxides.", "With spin–orbit coupling a gap in r²SCAN+rVV10 is usually too narrow, so it needn't be nearer the real one than the gap without.", "r²SCAN+rVV10 can choose the wrong magnetic order, or give one to a crystal that really has none."], "caution": "Some of these results are doubtful; see the notes after them.", "values": {"electron_mass_mₑ": "over 50", "electron_masses_by_direction_mₑ": {"at 25° from [1−10]": "over 50", "at 21° from [110]": "over 50", "at 19° from [1−11]": "over 50"}, "electron_density_of_states_mass_mₑ": 19, "effective_density_of_conduction_states_at_300_K_per_cm3": 2e+21, "conduction_bottom_at": "zone-boundary point k = (0.5, 0.5, 0.5)", "distance_to_the_next_conduction_band_of_its_spin_eV": 0.03, "distance_to_the_conduction_bottom_of_the_other_spin_eV": 1.61, "hole_mass_mₑ": "over 50", "hole_masses_by_direction_mₑ": {"at 7° from [110]": "over 50", "at 12° from [1−10]": "over 50", "at 9° from the normal to the ab plane": "over 50"}, "hole_density_of_states_mass_mₑ": 18, "effective_density_of_valence_states_at_300_K_per_cm3": 1.9e+21, "valence_top_at": "zone-boundary point k = (0, 0, 0.5)", "distance_to_the_next_valence_band_of_its_spin_eV": 0.13, "distance_to_the_valence_top_of_the_other_spin_eV": 0.59}, "structure": {"cell": {"a": 7.325, "b": 7.396, "c": 8.649, "alpha": 66.55, "beta": 69.25, "gamma": 61.39}, "sites": [["Cs", "1a", 0, 0, 0], ["In", "1a", 0.286, 0.2655, 0.2074], ["In", "1a", 0.8633, 0.6849, 0.7234], ["Pu", "1a", 0.6087, 0.3555, 0.5168], ["Br", "1a", 0.0372, 0.1137, 0.5638], ["Br", "1a", 0.2414, 0.5963, 0.3628], ["Br", "1a", 0.4898, 0.578, 0.7699], ["Br", "1a", 0.5034, 0.0588, 0.8428], ["Br", "1a", 0.6674, 0.0063, 0.4064], ["Br", "1a", 0.8095, 0.5482, 0.1803]], "relaxed_in": "r²SCAN+rVV10", "starting_structure": "a calculated one from the Alexandria database"}, "ground_state": {"method": "r²SCAN+rVV10", "program": "dft", "energy_above_hull_meV_per_atom": 64, "magnetic_order": "ferromagnetic", "kind_of_order_is_decided_in_this_method": false}, "notes_on_the_results": {"notes": ["Electrons, whose edge lies at the zone-boundary point k = (0.5, 0.5, 0.5): 130 mₑ at 25° from [1−10], 160 at 21° from [110] and 250 at 19° from [1−11], with a harmonic mean of 170. Their density-of-states mass, that of one band with both spins which would hold as many carriers as all their valleys do, is 18.5 mₑ. At the edge's own wavevector, the next band of its spin lies 0.06 eV higher. Among the states within 0.1 eV of the edge, that vertical distance falls to about 0.03 eV. The other spin's edge lies about 1.61 eV higher.", "Holes, whose edge lies at the zone-boundary point k = (0, 0, 0.5): 260 mₑ at 7° from [110], 600 at 12° from [1−10] and 1600 at 9° from the normal to the ab plane, with a harmonic mean of 490. Their density-of-states mass, that of one band with both spins which would hold as many carriers as all their valleys do, is 17.9 mₑ. At the edge's own wavevector, the next band of its spin lies 0.17 eV lower. Among the states within 0.1 eV of the edge, that vertical distance falls to about 0.13 eV. The other spin's edge lies about 0.59 eV lower.", "HSE06 puts the valence top at zone-boundary point k = (0, 0.5, 0.5), so the holes' masses may differ from these.", "The gap of these bands, 1.01 eV, is well under HSE06's, 2.73, so their edges may be other states than the real ones, or have other shapes.", "The remaining notes are on the crystal's structure and ground state.", "The crystal's relaxation began in space group R3 with 10 atoms in the primitive cell, and didn't keep that symmetry.", "The ground state's moments on plutonium are the spins alone, without the orbital moments that spin–orbit coupling brings. The real moments on plutonium, and their order, may be quite different, or they may vanish.", "The magnetic order is undecided, since the lowest states are too close to rank with confidence."], "on_the_method": {"known_error": "We have no test on magnets or on bands as narrow as its electrons' and holes', whose masses depend strongly on the functional, and whose real carriers often hop as small polarons."}}, "run_times": {"this_property": ["r²SCAN+rVV10 single point with band energies, 4 runs (10 atoms, 100 k-points, spin-polarised): from 2.4 min (bands at 85 k-points) to 10 min (bands at 320 k-points) on 16 vCPUs, summing to 20 min.", "BoltzTraP2, band interpolation and Boltzmann transport (10 atoms, 5 bands, 85 irreducible k-points): 3 s on 4 vCPUs (AMD EPYC).", "Together these used 5.3 vCPU-hours."]}}